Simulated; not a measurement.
{"formula": "CrS2", "space_group": "P-3m1", "property": "magnetocrystalline anisotropy and orbital moments", "method": {"name": "r²SCAN with spin–orbit coupling, in the projected form, by second variation, summed by tetrahedra", "program": "dft", "known_error": "On 20 ferromagnetic metals in our tests, given their measured structures and orders, it had the measured easy direction for 16 and the anisotropy constant within a factor of two for 10, but another order can reverse its sign. r²SCAN has no unique form for spins that can tilt. On 60 random magnets with small cells, in the DFT code but with smearing, older PAW data and coarser k-meshes, the spin–orbit part in its multicollinear form, which we trust less, differed from the projected form's by a median of 21%, and had the other sign for 6. In the projected form, second variation came within 10% of self-consistent runs for 56 of the 58 of those that had both."}, "notes": ["These values belong to the calculated collinear order, which may well not be the real one, and another order would have others.", "The anisotropy is for 0 K, and includes the dipolar energy. We haven't tested the orbital moments against measurements.", "The remaining notes are on the crystal's structure and ground state.", "Without a U, r²SCAN+rVV10 can turn an insulating sulfide or selenide with moments into a metal, as r²SCAN did GaV₄S₈ in our tests, though most such metals had no gap in HSE06 either.", "r²SCAN+rVV10 can give a metal moments that are too large, or that the real one lacks, and can choose the wrong order."], "caution": "Some of these results are doubtful; see the notes after them.", "values": {"anisotropy_constant_MJ_per_m3": -0.032, "anisotropy_energy_meV_per_magnetic_atom": -0.01, "easy_plane_at_right_angles_to": "c", "direction_is_clear_of_the_k_point_error": false, "spin_magnetisation_T": 0.48, "orbital_moments_μB": {"spins along c": {"Cr": -0.023, "S": 0.002}, "spins along a": {"Cr": -0.019, "S": 0.002}}}, "structure": {"cell": {"a": 3.35, "c": 5.318}, "sites": [["Cr", "1a", 0, 0, 0], ["S", "2d", "1/3", "2/3", 0.2515]], "relaxed_in": "r²SCAN+rVV10", "starting_structure": "a calculated one from the Materials Project"}, "ground_state": {"method": "r²SCAN+rVV10", "program": "dft", "energy_above_hull_meV_per_atom": 120, "magnetic_order": "ferromagnetic"}, "notes_on_the_results": {"notes": ["Spin–orbit coupling is added to the collinear state by second variation. In r²SCAN the spin moments within atomic spheres are Cr 2.43, S −0.22 μB.", "The spins come out lying in the plane at right angles to c. Along c they cost 0.0102 meV per magnetic atom more, so K = −0.0316 MJ/m³, to within about 0.0292 from the k-points and how they are summed. K is too near its error, so which direction is easier isn't settled.", "In meV per magnetic atom, the energy along a less that along c is made of +0.0223 from spin–orbit coupling in second variation with smearing, +0.0040 from removing the smearing and −0.0365 from the dipolar fields between the atoms (without a sample's shape). Half the change in each element's spin–orbit energy is Cr +0.0461, S −0.0241. That splits what two elements cause together equally between them, and would add up to the first part if second order were exact.", "Orbital moments are means over a site's atoms, projected on orthogonalised (Löwdin) atomic orbitals, in second variation, and positive where parallel to the atom's spin.", "The anisotropy field 2|K|/M would be 0.164 T, but no field, magnetic hardness or energy product is given as a value, since K's sign isn't settled.", "The dipolar part is summed over the spin density of the run without spin–orbit coupling. It leaves out each atom's field on itself, taking an atom to be all the points that lie nearest to it. With touching spheres as the atoms, it would be −0.0354 meV per magnetic atom, in place of −0.0365.", "In its projected form, r²SCAN sees the spin density only along the direction that is being tested, so a tilt of the spins away from that direction has no exchange field.", "The finest k-mesh has 6,776 points. The directions' energies are summed on it by tetrahedra, which have no smearing but converge more slowly with the k-mesh. The density, the spin and orbital moments and the elements' shares have a Gaussian smearing of 0.1 eV. The PAW data and the cutoff, of 528 eV, are the defaults of the DFT code."]}, "run_times": {"this_property": ["r²SCAN single point (3 atoms, 847 k-points, spin-polarised): 7 s on 4 vCPUs (Intel Xeon).", "NumPy and SciPy, dipolar sum over the spin density: 1 s on 4 vCPUs (Intel Xeon).", "r²SCAN single point with force-theorem magnetic anisotropy, continued from the converged state (3 atoms, 847 k-points, 6,776-point k-mesh for the non-self-consistent bands, spin-polarised): 34 s on 4 vCPUs (Intel Xeon).", "Together these used 2.8 vCPU-minutes."]}}